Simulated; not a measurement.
{"formula": "BiFeOTe2", "space_group": "P1", "property": "plasma frequency and Fermi velocity", "method": {"name": "r²SCAN", "program": "The DFT code and BoltzTraP2 26.3.1", "known_error": "In our tests on 28 metals, its plasma frequencies missed the measured ones by 13% in the median and were mostly too high, most of all in the magnets Fe and FeSn, at 1.7 and 2.6 times the measured."}, "notes": ["BoltzTraP2 interpolated the bands from 651 irreducible k-points. The sums over the Fermi surface are at 300 K, without spin–orbit coupling. The plasma frequency is Drude's, unscreened. All electrons are taken to have one mean free path λ, which isn't calculated. Correlations that make electrons heavier are left out.", "These are the figures of the magnetic order that is given, and can change much with that order.", "The remaining notes are on the crystal's structure and ground state.", "r²SCAN can give a metal moments that are too large, or that the real one lacks, and can choose the wrong order."], "caution": "Some of these results are doubtful; see the notes after them.", "structure": {"cell": {"a": 4.001, "b": 6.114, "c": 9.897, "alpha": 90.23, "beta": 90.04, "gamma": 106.41}, "sites": [["Bi", "1a", 0, 0, 0], ["Bi", "1a", 0.3997, 0.0055, 0.3227], ["Fe", "1a", 0.2135, 0.5037, 0.1602], ["Fe", "1a", 0.7047, 0.5032, 0.663], ["O", "1a", 0.0559, 0.1792, 0.1994], ["O", "1a", 0.3499, 0.8292, 0.122], ["Te", "1a", 0.1016, 0.2195, 0.608], ["Te", "1a", 0.3033, 0.7884, 0.7162], ["Te", "1a", 0.6359, 0.3912, 0.9458], ["Te", "1a", 0.7625, 0.6172, 0.3767]], "relaxed_in": "r²SCAN", "starting_structure": "a calculated one, made by putting other elements into a structure from the Materials Project or the Crystallography Open Database and relaxing it with the learned potential PET-OMat"}, "values": {"plasma_frequency_eV": 0.88, "rms_fermi_velocity_1e5_m_per_s": 1.58, "resistivity_times_mean_free_path_1e-16_ohm_m2": 117, "lowest_plasma_frequency_eV": 0.52, "highest_plasma_frequency_eV": 1.26, "resistivity_times_mean_free_path_along_best_axis_1e-16_ohm_m2": 67.1, "resistivity_times_mean_free_path_along_worst_axis_1e-16_ohm_m2": 223}, "ground_state": {"method": "r²SCAN", "program": "dft", "energy_above_hull_meV_per_atom": 271, "magnetic_order": "antiferromagnetic"}, "notes_on_the_results": {"notes": ["The plasma frequency is 1.26 eV at 18° from [1−10], 0.67 at 9° from [110] and 0.52 at 7° from c, with a root mean square of 0.88. On their own k-mesh, these sums have 0.27 states per eV and atom at the Fermi level.", "The resistivity times λ is 67.1 × 10⁻¹⁶ Ω m² at 15° from [1−10], 162 at 15° from [110] and 223 at 14° from c, with a harmonic mean of 117.", "In this method it has few carriers, whose number rests on a slight overlap of the bands, so these figures are only rough.", "The remaining notes are on the crystal's structure and ground state.", "The crystal's relaxation began in space group C2/m with 10 atoms in the primitive cell, and didn't keep that symmetry."]}, "run_times": {"this_property": ["r²SCAN single point with band energies, 6 runs (20 atoms, 240 k-points, spin-polarised): from 3.1 min (bands at 91 k-points) to 8.7 min (bands at 325 k-points) on 16 vCPUs (AMD EPYC), summing to 33 min.", "BoltzTraP2, band interpolation and Boltzmann transport, 3 runs (20 atoms, 10 bands): from 3 s (91 irreducible k-points) to 4 s (651 irreducible k-points) on 4 vCPUs (AMD EPYC), summing to 10 s.", "Together these used 8.8 vCPU-hours."]}}